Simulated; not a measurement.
{"material": "amorphous Al₆₃Sr₂₁K₁₆ oxide", "nominal_atomic_percent": {"Al": 28.19, "K": 7.16, "O": 55.26, "Sr": 9.4}, "how_its_cells_were_made": "The learned potential PET-MAD-S 1.6 cooled 6 melts of about 101 atoms (starting temperature 3600 to 3900 K) at 79 to 87 K/ps, with its pressure corrected to DFT's, to 45% of their starting temperature, and then to 300 K in a few ps. VASP, in r²SCAN+rVV10 without spin, then relaxed each glass's atoms and volume at 0 K. Springs kept the hot anions from pairing. So fast a quench leaves more disorder than a real glass has, and the composition may really crystallise or unmix.", "cell": "Number 4 of 6. One cell's values scatter about the glass's.", "atoms_in_the_cell": {"Al": 28, "K": 8, "O": 55, "Sr": 9}, "structure": {"method": "A learned potential's quench, last relaxed in r²SCAN+rVV10 by our DFT code.", "cubic_cell_side_angstrom": 11.335, "positions_angstrom": {"Al": [[1.23, 2.03, 9.04], [11.1, 4.62, 3.09], [1.67, 2.95, 3.74], [1.79, 5.1, 8.22], [6.17, 1.93, 10.02], [4.84, 9.62, 4.52], [5.86, 9.94, 7.37], [3.99, 1.43, 7.79], [5.4, 1.1, 5.56], [6.16, 11.09, 1.55], [6.16, 4.27, 3.98], [11.12, 7.51, 2.41], [5.27, 8.61, 1.57], [5.39, 5.68, 1.23], [10.21, 5.65, 0.71], [0.92, 4.4, 5.77], [7.47, 1.45, 4.0], [0.06, 9.91, 6.66], [0.31, 10.54, 9.57], [7.42, 4.89, 10.54], [4.27, 4.1, 6.23], [0.77, 1.46, 6.64], [8.91, 3.9, 5.09], [3.38, 0.44, 3.16], [1.83, 9.22, 4.05], [10.45, 7.83, 10.6], [7.14, 3.81, 7.8], [9.04, 9.48, 8.45]], "K": [[7.91, 6.78, 2.66], [3.57, 10.81, 10.67], [1.63, 3.49, 0.59], [8.52, 2.81, 1.45], [8.87, 10.64, 0.2], [8.12, 9.66, 4.39], [6.36, 6.71, 6.41], [10.84, 0.61, 3.44]], "O": [[1.03, 0.73, 10.19], [1.09, 9.93, 8.09], [4.35, 2.35, 6.29], [1.58, 4.73, 4.12], [9.83, 9.1, 6.92], [6.01, 2.47, 4.11], [8.91, 2.4, 4.19], [11.12, 0.18, 6.04], [9.96, 10.84, 9.1], [9.03, 8.21, 9.66], [4.11, 8.45, 0.3], [8.59, 3.58, 6.8], [1.38, 8.17, 2.71], [4.7, 4.91, 4.75], [5.6, 9.63, 2.97], [7.42, 10.02, 8.18], [6.38, 6.14, 11.18], [3.81, 5.04, 0.79], [9.6, 4.93, 2.25], [0.3, 2.98, 2.68], [4.85, 8.9, 8.34], [6.6, 9.52, 0.74], [4.39, 0.03, 4.58], [6.4, 0.86, 0.03], [1.94, 10.86, 3.46], [3.02, 2.18, 3.06], [4.46, 1.97, 9.4], [1.11, 2.62, 5.4], [2.63, 4.56, 6.72], [6.2, 4.49, 2.25], [6.3, 3.53, 10.81], [0.35, 5.37, 7.2], [10.55, 4.66, 4.89], [5.04, 0.17, 7.2], [7.48, 0.47, 2.56], [10.04, 7.84, 3.69], [4.44, 0.29, 1.75], [7.58, 4.98, 4.71], [3.41, 8.59, 4.63], [5.3, 7.03, 2.33], [0.33, 9.11, 10.63], [2.23, 1.32, 7.71], [5.95, 9.2, 5.78], [9.06, 4.66, 11.07], [1.71, 3.71, 9.35], [2.69, 6.38, 8.95], [0.9, 8.86, 5.53], [7.19, 2.23, 8.62], [7.12, 0.61, 5.5], [0.48, 5.85, 1.86], [10.0, 7.52, 0.97], [11.17, 2.24, 7.95], [11.12, 6.18, 10.47], [7.65, 5.14, 8.83], [5.51, 4.42, 7.43]], "Sr": [[2.16, 7.21, 11.27], [3.18, 6.39, 3.35], [2.83, 8.33, 7.36], [10.43, 7.08, 5.79], [6.38, 8.3, 10.04], [8.85, 1.03, 7.3], [4.35, 4.62, 9.69], [10.06, 4.44, 8.83], [4.92, 2.64, 1.49]]}}, "density": {"method": "The volume that VASP's r²SCAN+rVV10 gave after the learned potential's quench.", "known_error": "It was 4% from the measured density (root mean square) in 45 oxide glasses and dense films.", "g_per_cm3": 3.12}, "thermal_conductivity": {"method": "Calculated by the harmonic theory of Allen and Feldman, in r²SCAN+rVV10 without spin, by our plane-wave PAW DFT code. That relaxed the cell's atoms again at its volume, to 0.003 eV/Å, and found its force constants by perturbation theory, at 500 eV and Γ. They were interpolated to 4×4×4 wavevectors, with the long-ranged forces of the Born charges. A mode's diffusivity sums its couplings to the others by the heat flux, and we gave that sum's delta function a Gaussian's standard deviation of 1.2 meV, which is four spacings of the lower half of the modes. The modes have Bose–Einstein statistics, and the structure is frozen at every temperature. Anharmonicity, the long free paths of sound waves, any electrons' heat and a film's interfaces are left out.", "known_error": "It usually reads low, and it failed its check on films. For about 55 bulk oxide glasses at room temperature, it gave a median 0.8 of the measured value, and 0.65 to 1.1 for eight in ten. About a quarter of those were measured as diffusivities, which we multiplied by our own heat capacities. For 19 oxide and nitride films the median was 0.8 too, but that range was 0.5 to 1.6, and it predicted the changes between one laboratory's films no better than assuming none. In–Zn and In–Ga–Zn oxides read 0.45 to 0.75, and no oxide of Hf or Zr could be checked. Other temperatures are nearly unchecked, and the cold values can be much lower still, as Si₃N₄'s was at 100 K.", "at_300_k_w_per_m_k": 0.758, "along_x_y_and_z_at_300_k_w_per_m_k": [0.742, 0.712, 0.82], "by_temperature_w_per_m_k": {"100 K": 0.389, "150 K": 0.532, "200 K": 0.632, "250 K": 0.705, "300 K": 0.758, "400 K": 0.827, "500 K": 0.867, "600 K": 0.892}}, "dielectric_response": {"method": "Perturbation theory in r²SCAN+rVV10 by our DFT code, on a shifted 2×2×2 mesh, with the ions' part from the harmonic modes at Γ. One soft mode can dominate that part in a cell.", "known_error": "These weren't themselves checked against measurements. In 356 oxide cells both constants were a median 2% above those of a method in VASP, whose static constant erred by about 25% against measured oxides. That one was 1.6 to 1.8 times too high for five of nine films with much La or Zr, and only 0.4 to 0.6 of the four highest measured constants, those of Nb₂O₅, SrTa₂O₆, LaLuO₃ and a bismuth borate.", "electronic_dielectric_constant": 2.65, "static_dielectric_constant": 8.77, "mean_born_charges_e": {"Al": 2.46, "K": 1.18, "O": -1.81, "Sr": 2.36}}, "run_times": ["r²SCAN+rVV10 relaxation, perturbation theory with a field and Allen–Feldman sums in our DFT code (100 atoms): 448 s on 16 vCPUs (AMD EPYC)."]}